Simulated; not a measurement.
{"series": "The ions of PtCpX, in the gas", "what_changes": "the ligand X", "about": "These values are gathered from the members' own records, and the series may have further members that aren't given here. A pair of members is compared in the methods that have both. The methods disagree on it if two put it in opposite orders, each by more than any stated margin, and it's otherwise too close to tell if one is within that margin. Signs are counted likewise. A percentage is null where the mean size is within the margin. Agreement between methods doesn't show that they're right.", "quantities": [{"quantity": "the vertical ionisation energy, in eV", "methods_and_checks": ["Single points in PySCF, in a triple-zeta basis with diffuse functions (quadruple zeta for CCSD(T)), on ωB97X-D3(BJ) structures, with a shared spin–orbit shift and, unless the value is vertical, zero-point energy. A member may never have been made. The check that follows covers only the members that are marked as within it. On 24 measured vertical ionisation energies of transition metals' compounds (d⁰ and d¹⁰ halides and oxides, metallocenes and two carbonyls), ωB97M-V is off by a mean of 0.22 eV (2.3%), which passes the limit of 5% that was set beforehand, as do its trends."], "members": [{"member": "PtCp2 (X = Cp)", "ωB97M-V": 6.83, "PBE0-D3(BJ)": 6.65, "r²SCAN-D4": 6.55, "B2GP-PLYP-D3(BJ)": 6.71}, {"member": "PtCp(OH) (X = OH, hydroxo)", "ωB97M-V": 8.11, "PBE0-D3(BJ)": 7.98, "r²SCAN-D4": 7.87, "B2GP-PLYP-D3(BJ)": 8.15, "CCSD(T)": 8.25}], "agreement": {"margin": 0.05, "all methods": {"on_each_member's_sign": {"agree": 2, "disagree": 0}, "on_each_pair's_order": {"agree": 1, "disagree": 0}}, "PBE0-D3(BJ) against ωB97M-V": {"on_each_member's_sign": {"agree": 2, "disagree": 0}, "on_each_pair's_order": {"agree": 1, "disagree": 0}, "mean_difference": -0.155, "mean_absolute_difference_as_percent_of_the_mean_size": 2.1, "mean_absolute_difference_in_changes_between_members_as_percent_of_their_mean_size": 3.9}, "r²SCAN-D4 against ωB97M-V": {"on_each_member's_sign": {"agree": 2, "disagree": 0}, "on_each_pair's_order": {"agree": 1, "disagree": 0}, "mean_difference": -0.26, "mean_absolute_difference_as_percent_of_the_mean_size": 3.5, "mean_absolute_difference_in_changes_between_members_as_percent_of_their_mean_size": 3.1}, "B2GP-PLYP-D3(BJ) against ωB97M-V": {"on_each_member's_sign": {"agree": 2, "disagree": 0}, "on_each_pair's_order": {"agree": 1, "disagree": 0}, "mean_difference": -0.04, "mean_absolute_difference_as_percent_of_the_mean_size": 1.1, "mean_absolute_difference_in_changes_between_members_as_percent_of_their_mean_size": 12.5}}}, {"quantity": "the adiabatic ionisation energy, in eV", "methods_and_checks": ["Single points in PySCF, in a triple-zeta basis with diffuse functions (quadruple zeta for CCSD(T)), on ωB97X-D3(BJ) structures, with a shared spin–orbit shift and, unless the value is vertical, zero-point energy. A member may never have been made. Each ion has the lowest form that any start reached. Other isomers weren't searched for, and may lie lower. The check that follows covers only the members that are marked as within it. On 23 measured adiabatic ionisation energies of transition metals' compounds (small oxides, carbonyls, Cp compounds and three monofluorides), ωB97M-V is off by a mean of 0.22 eV (2.9%), which passes the limit of 5% that was set beforehand, as do its trends."], "members": [{"member": "PtCp2 (X = Cp)", "note": "It's within the check.", "ωB97M-V": 5.89, "PBE0-D3(BJ)": 5.9, "r²SCAN-D4": 5.96, "B2GP-PLYP-D3(BJ)": 5.97}, {"member": "PtCp(OH) (X = OH, hydroxo)", "ωB97M-V": 7.34, "PBE0-D3(BJ)": 7.28, "r²SCAN-D4": 7.23, "B2GP-PLYP-D3(BJ)": 7.38, "CCSD(T)": 7.49}], "agreement": {"margin": 0.05, "all methods": {"on_each_member's_sign": {"agree": 2, "disagree": 0}, "on_each_pair's_order": {"agree": 1, "disagree": 0}}, "PBE0-D3(BJ) against ωB97M-V": {"on_each_member's_sign": {"agree": 2, "disagree": 0}, "on_each_pair's_order": {"agree": 1, "disagree": 0}, "mean_difference": -0.025, "mean_absolute_difference_as_percent_of_the_mean_size": 0.5, "mean_absolute_difference_in_changes_between_members_as_percent_of_their_mean_size": 4.8}, "r²SCAN-D4 against ωB97M-V": {"on_each_member's_sign": {"agree": 2, "disagree": 0}, "on_each_pair's_order": {"agree": 1, "disagree": 0}, "mean_difference": -0.02, "mean_absolute_difference_as_percent_of_the_mean_size": 1.4, "mean_absolute_difference_in_changes_between_members_as_percent_of_their_mean_size": 12.4}, "B2GP-PLYP-D3(BJ) against ωB97M-V": {"on_each_member's_sign": {"agree": 2, "disagree": 0}, "on_each_pair's_order": {"agree": 1, "disagree": 0}, "mean_difference": 0.06, "mean_absolute_difference_as_percent_of_the_mean_size": 0.9, "mean_absolute_difference_in_changes_between_members_as_percent_of_their_mean_size": 2.8}}}, {"quantity": "the adiabatic electron affinity, in eV", "methods_and_checks": ["Single points in PySCF, in a triple-zeta basis with diffuse functions (quadruple zeta for CCSD(T)), on ωB97X-D3(BJ) structures, with a shared spin–orbit shift and, unless the value is vertical, zero-point energy. A member may never have been made. Each ion has the lowest form that any start reached. Other isomers weren't searched for, and may lie lower. The check that follows covers only the members that are marked as within it. On 36 measured adiabatic electron affinities of transition metals' compounds (mostly oxides and carbonyls, with only two halides), ωB97M-V is off by a mean of 0.20 eV (9.8%), which passes the limit of 12% that was set beforehand, as do its trends."], "members": [{"member": "PtCp2 (X = Cp)", "note": "PtCp2⁻ has 1 stretched or broken Pt–C bond (3.18 Å). So this value isn't comparable with an intact ion's.", "ωB97M-V": 1.09, "PBE0-D3(BJ)": 1.16, "r²SCAN-D4": 1.29, "B2GP-PLYP-D3(BJ)": 1.03}, {"member": "PtCp(OH) (X = OH, hydroxo)", "note": "PtCp(OH)⁻ has 1 stretched or broken Pt–C bond (3.24 Å). So this value isn't comparable with an intact ion's.", "ωB97M-V": 1.61, "PBE0-D3(BJ)": 1.61, "r²SCAN-D4": 1.66, "B2GP-PLYP-D3(BJ)": 1.47, "CCSD(T)": 1.54}], "agreement": {"margin": 0.05, "all methods": {"on_each_member's_sign": {"agree": 2, "disagree": 0}, "on_each_pair's_order": {"agree": 1, "disagree": 0}}, "PBE0-D3(BJ) against ωB97M-V": {"on_each_member's_sign": {"agree": 2, "disagree": 0}, "on_each_pair's_order": {"agree": 1, "disagree": 0}, "mean_difference": 0.035, "mean_absolute_difference_as_percent_of_the_mean_size": 2.6, "mean_absolute_difference_in_changes_between_members_as_percent_of_their_mean_size": 13.5}, "r²SCAN-D4 against ωB97M-V": {"on_each_member's_sign": {"agree": 2, "disagree": 0}, "on_each_pair's_order": {"agree": 1, "disagree": 0}, "mean_difference": 0.125, "mean_absolute_difference_as_percent_of_the_mean_size": 9.3, "mean_absolute_difference_in_changes_between_members_as_percent_of_their_mean_size": 28.8}, "B2GP-PLYP-D3(BJ) against ωB97M-V": {"on_each_member's_sign": {"agree": 2, "disagree": 0}, "on_each_pair's_order": {"agree": 1, "disagree": 0}, "mean_difference": -0.1, "mean_absolute_difference_as_percent_of_the_mean_size": 7.4, "mean_absolute_difference_in_changes_between_members_as_percent_of_their_mean_size": 15.4}}}, {"quantity": "the peak of the total cross section for ionisation by electrons, in Å²", "methods_and_checks": ["The binary-encounter-Bethe (BEB) model, on PySCF's Hartree–Fock orbitals with its threshold moved to DFT's ionisation energy, or on G₀W₀'s levels from ωB97X-D3(BJ). Both have core potentials beyond Ne. On 1 measured peak cross section of a transition metal's compound, BEB on Hartree–Fock's levels is off by 0.30 Å² (2.0%), but that is too few to judge."], "members": [{"member": "PtCp2 (X = Cp)", "BEB on Hartree–Fock's levels": 28.4, "BEB on G₀W₀'s levels": 33.5}, {"member": "PtCp(OH) (X = OH, hydroxo)", "BEB on Hartree–Fock's levels": 18.0, "BEB on G₀W₀'s levels": 21.4}], "agreement": {"BEB on G₀W₀'s levels against BEB on Hartree–Fock's levels": {"on_each_member's_sign": {"agree": 2, "disagree": 0}, "on_each_pair's_order": {"agree": 1, "disagree": 0}, "mean_difference": 4.25, "mean_absolute_difference_as_percent_of_the_mean_size": 18.3, "mean_absolute_difference_in_changes_between_members_as_percent_of_their_mean_size": 16.3}}}, {"quantity": "the mean static electronic polarisability, in Å³", "methods_and_checks": ["ωB97M-V without its VV10 term, in PySCF, with all electrons in x2c-TZVPPall and diffuse functions. The polarisability is the electronic part alone, from the dipole in small static fields. The check that follows covers only the members that are marked as within it. On 16 measured polarisabilities (of hydrides, halides, three metallocenes and OsO4), ωB97M-V is off by a mean of 0.31 Å³ (3.6%), which passes the limit of 6% that was set beforehand, as do its trends."], "members": [{"member": "PtCp2 (X = Cp)", "ωB97M-V": 22.4}, {"member": "PtCp(OH) (X = OH, hydroxo)", "ωB97M-V": 13.8}]}]}